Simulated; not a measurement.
{"series": "On GaF₃(01-12) at its fivefold site, BCl₃ hands one Cl after another to one Ga atom", "what_changes": "the number that the atom has already", "about": "These values are gathered from the members' own records, and the series may have further members that aren't given here. A pair of members is compared in the methods that have both. The methods disagree on it if two put it in opposite orders, each by more than any stated margin, and it's otherwise too close to tell if one is within that margin. Signs are counted likewise. A percentage is null where the mean size is within the margin. Agreement between methods doesn't show that they're right.", "quantities": [{"quantity": "the barrier from the lowest earlier minimum on the surface to the saddle, in eV", "methods_and_checks": ["A model of a step in thermal atomic layer etching. Materials and reagents are varied systematically, so this pair needn't be a known or workable etch. A star marks what is bound to the surface. Each gas is the one written molecule, though some would condense or form dimers, as those of Al and Ga do strongly. Plane-wave PAW DFT on slabs in the DFT code, with no zero-point terms. A learned potential proposed the structures, r²SCAN+rVV10 converged them, and any other method is a single point on those. This sort missed our check against the temperatures at which chlorosilanes begin to exchange Cl for F on fluoride powders, which tests only an order. Over 14 cases, the path's highest point over the free reagent in r²SCAN+rVV10 put 16 of 22 like pairs (73%) in the measured order, where the mark was 75% and chance gives 50%. No other reagent or sort of surface was tested. Si(CH₃)₄, which doesn't react, lay above SiCl₄ on 5 of the 5 fluorides that have both values, where the mark was 5 of 6. No single step's measured barrier was found. RPBE has no dispersion term, so can put a state that dispersion binds, as it does a large adsorbed molecule, far too high. The methods' agreement is therefore also counted without it. A search with twice the effort and another seed led DFT to a highest saddle or a product over 0.1 eV lower in 8 of 28 repeated cases (by up to 1.19 eV), and to another sort of outcome in 3. On bare oxides alone, it found a lower one in 4 of 7. "], "members": [{"member": "0", "note": "F* + BCl₃ → Cl* + BFCl₂. B goes to a terminal F that isn't bonded to that Ga atom. The B–F bond forms before the path's start. Any barrier on the way into that adduct is unknown. In r²SCAN+rVV10 this path's own products lie 0.2 eV above the saddle. Once the gas had left, the ligand moved to another atom. Its own record lists a doubt. Its saddle is very loose, or another motion's.", "r²SCAN+rVV10": 0.17, "HSE06-D3(BJ)": 0.19, "rev-vdW-DF2": 0.13, "RPBE": 0.05, "ωB97M-V": 0.13}, {"member": "1", "note": "F* + BCl₃ → Cl* + BFCl₂. B goes to a terminal F that isn't bonded to that Ga atom. The B–F bond forms before the path's start. Any barrier on the way into that adduct is unknown. Other bonds have also changed by the path's end. Another bond has changed by its saddle, so its barrier may be partly another reaction's. Once the gas had left, the ligand moved to another atom. Its starting surface may be metastable. Other bonds changed too, so its value isn't this step's."}, {"member": "2", "note": "F* + BCl₃ → Cl* + BFCl₂. B goes to a terminal F that isn't bonded to that Ga atom. The B–F bond is already made at the path's start, so its saddle is only a later part's, and an earlier one may lie higher. The path starts after a move of one of the surface's F, whose barrier is unknown. Other bonds have also changed by the path's end. The forms with several ligands are from one search alone. Its starting surface may be metastable. Its own record lists a doubt.", "r²SCAN+rVV10": 1.98, "HSE06-D3(BJ)": 1.85, "rev-vdW-DF2": 1.69, "RPBE": 1.26, "ωB97M-V": 1.94}], "agreement": {"margin": 0.03, "all methods but RPBE": {"on_each_member's_sign": {"agree": 2, "disagree": 0}, "on_each_pair's_order": {"agree": 1, "disagree": 0}}, "all methods": {"on_each_member's_sign": {"agree": 2, "disagree": 0}, "on_each_pair's_order": {"agree": 1, "disagree": 0}}, "HSE06-D3(BJ) against r²SCAN+rVV10": {"on_each_member's_sign": {"agree": 2, "disagree": 0}, "on_each_pair's_order": {"agree": 1, "disagree": 0}, "mean_difference": -0.055, "mean_absolute_difference_as_percent_of_the_mean_size": 7.0, "mean_absolute_difference_in_changes_between_members_as_percent_of_their_mean_size": 8.3}, "rev-vdW-DF2 against r²SCAN+rVV10": {"on_each_member's_sign": {"agree": 2, "disagree": 0}, "on_each_pair's_order": {"agree": 1, "disagree": 0}, "mean_difference": -0.165, "mean_absolute_difference_as_percent_of_the_mean_size": 15.3, "mean_absolute_difference_in_changes_between_members_as_percent_of_their_mean_size": 13.8}, "ωB97M-V against r²SCAN+rVV10": {"on_each_member's_sign": {"agree": 2, "disagree": 0}, "on_each_pair's_order": {"agree": 1, "disagree": 0}, "mean_difference": -0.04, "mean_absolute_difference_as_percent_of_the_mean_size": 3.7, "mean_absolute_difference_in_changes_between_members_as_percent_of_their_mean_size": 0.0}, "RPBE against r²SCAN+rVV10": {"on_each_member's_sign": {"agree": 2, "disagree": 0}, "on_each_pair's_order": {"agree": 1, "disagree": 0}, "mean_difference": -0.42, "mean_absolute_difference_as_percent_of_the_mean_size": 39.1, "mean_absolute_difference_in_changes_between_members_as_percent_of_their_mean_size": 33.1}}}, {"quantity": "the largest rise on the whole way from the reactants to the products, any desorption included, in eV", "methods_and_checks": ["A model of a step in thermal atomic layer etching. Materials and reagents are varied systematically, so this pair needn't be a known or workable etch. A star marks what is bound to the surface. Each gas is the one written molecule, though some would condense or form dimers, as those of Al and Ga do strongly. Plane-wave PAW DFT on slabs in the DFT code, with no zero-point terms. A learned potential proposed the structures, r²SCAN+rVV10 converged them, and any other method is a single point on those. This sort missed our check against the temperatures at which chlorosilanes begin to exchange Cl for F on fluoride powders, which tests only an order. Over 14 cases, the path's highest point over the free reagent in r²SCAN+rVV10 put 16 of 22 like pairs (73%) in the measured order, where the mark was 75% and chance gives 50%. No other reagent or sort of surface was tested. Si(CH₃)₄, which doesn't react, lay above SiCl₄ on 5 of the 5 fluorides that have both values, where the mark was 5 of 6. No single step's measured barrier was found. RPBE has no dispersion term, so can put a state that dispersion binds, as it does a large adsorbed molecule, far too high. The methods' agreement is therefore also counted without it. A search with twice the effort and another seed led DFT to a highest saddle or a product over 0.1 eV lower in 8 of 28 repeated cases (by up to 1.19 eV), and to another sort of outcome in 3. On bare oxides alone, it found a lower one in 4 of 7. "], "members": [{"member": "0", "note": "F* + BCl₃ → Cl* + BFCl₂. B goes to a terminal F that isn't bonded to that Ga atom. The B–F bond forms before the path's start. Any barrier on the way into that adduct is unknown. In r²SCAN+rVV10 this path's own products lie 0.2 eV above the saddle. Once the gas had left, the ligand moved to another atom. In r²SCAN+rVV10 it is the leaving molecule's desorption (with any later settling of the surface), after the exchange, from the most strongly bound state that a separate search found, into which no path was calculated. Along the path alone it's 0.34 eV. Its own record lists a doubt.", "r²SCAN+rVV10": 1.26, "HSE06-D3(BJ)": 1.09, "rev-vdW-DF2": 0.93, "RPBE": 0.25, "ωB97M-V": 1.19}, {"member": "1", "note": "F* + BCl₃ → Cl* + BFCl₂. B goes to a terminal F that isn't bonded to that Ga atom. The B–F bond forms before the path's start. Any barrier on the way into that adduct is unknown. Other bonds have also changed by the path's end. Another bond has changed by its saddle, so its barrier may be partly another reaction's. Once the gas had left, the ligand moved to another atom. Its starting surface may be metastable. Other bonds changed too, so its value isn't this step's."}, {"member": "2", "note": "F* + BCl₃ → Cl* + BFCl₂. B goes to a terminal F that isn't bonded to that Ga atom. The B–F bond is already made at the path's start, so its saddle is only a later part's, and an earlier one may lie higher. The path starts after a move of one of the surface's F, whose barrier is unknown. Other bonds have also changed by the path's end. No deeper bound state was searched for in this case. The forms with several ligands are from one search alone. Its starting surface may be metastable. Its own record lists a doubt.", "r²SCAN+rVV10": 1.98, "HSE06-D3(BJ)": 1.85, "rev-vdW-DF2": 1.69, "RPBE": 1.34, "ωB97M-V": 1.94}], "agreement": {"margin": 0.03, "all methods but RPBE": {"on_each_member's_sign": {"agree": 2, "disagree": 0}, "on_each_pair's_order": {"agree": 1, "disagree": 0}}, "all methods": {"on_each_member's_sign": {"agree": 2, "disagree": 0}, "on_each_pair's_order": {"agree": 1, "disagree": 0}}, "HSE06-D3(BJ) against r²SCAN+rVV10": {"on_each_member's_sign": {"agree": 2, "disagree": 0}, "on_each_pair's_order": {"agree": 1, "disagree": 0}, "mean_difference": -0.15, "mean_absolute_difference_as_percent_of_the_mean_size": 9.3, "mean_absolute_difference_in_changes_between_members_as_percent_of_their_mean_size": 5.6}, "rev-vdW-DF2 against r²SCAN+rVV10": {"on_each_member's_sign": {"agree": 2, "disagree": 0}, "on_each_pair's_order": {"agree": 1, "disagree": 0}, "mean_difference": -0.31, "mean_absolute_difference_as_percent_of_the_mean_size": 19.1, "mean_absolute_difference_in_changes_between_members_as_percent_of_their_mean_size": 5.6}, "ωB97M-V against r²SCAN+rVV10": {"on_each_member's_sign": {"agree": 2, "disagree": 0}, "on_each_pair's_order": {"agree": 1, "disagree": 0}, "mean_difference": -0.055, "mean_absolute_difference_as_percent_of_the_mean_size": 3.4, "mean_absolute_difference_in_changes_between_members_as_percent_of_their_mean_size": 4.2}, "RPBE against r²SCAN+rVV10": {"on_each_member's_sign": {"agree": 2, "disagree": 0}, "on_each_pair's_order": {"agree": 1, "disagree": 0}, "mean_difference": -0.825, "mean_absolute_difference_as_percent_of_the_mean_size": 50.9, "mean_absolute_difference_in_changes_between_members_as_percent_of_their_mean_size": 51.4}}}, {"quantity": "the saddle's energy from the gas, in eV", "methods_and_checks": ["A model of a step in thermal atomic layer etching. Materials and reagents are varied systematically, so this pair needn't be a known or workable etch. A star marks what is bound to the surface. Each gas is the one written molecule, though some would condense or form dimers, as those of Al and Ga do strongly. Plane-wave PAW DFT on slabs in the DFT code, with no zero-point terms. A learned potential proposed the structures, r²SCAN+rVV10 converged them, and any other method is a single point on those. This sort missed our check against the temperatures at which chlorosilanes begin to exchange Cl for F on fluoride powders, which tests only an order. Over 14 cases, the path's highest point over the free reagent in r²SCAN+rVV10 put 16 of 22 like pairs (73%) in the measured order, where the mark was 75% and chance gives 50%. No other reagent or sort of surface was tested. Si(CH₃)₄, which doesn't react, lay above SiCl₄ on 5 of the 5 fluorides that have both values, where the mark was 5 of 6. No single step's measured barrier was found. RPBE has no dispersion term, so can put a state that dispersion binds, as it does a large adsorbed molecule, far too high. The methods' agreement is therefore also counted without it. A search with twice the effort and another seed led DFT to a highest saddle or a product over 0.1 eV lower in 8 of 28 repeated cases (by up to 1.19 eV), and to another sort of outcome in 3. On bare oxides alone, it found a lower one in 4 of 7. "], "members": [{"member": "0", "note": "F* + BCl₃ → Cl* + BFCl₂. B goes to a terminal F that isn't bonded to that Ga atom. The B–F bond forms before the path's start. Any barrier on the way into that adduct is unknown. In r²SCAN+rVV10 this path's own products lie 0.2 eV above the saddle. Once the gas had left, the ligand moved to another atom. Its own record lists a doubt. Its saddle is very loose, or another motion's.", "r²SCAN+rVV10": -0.99, "HSE06-D3(BJ)": -0.84, "rev-vdW-DF2": -0.72, "RPBE": 0.18, "ωB97M-V": -1.0}, {"member": "1", "note": "F* + BCl₃ → Cl* + BFCl₂. B goes to a terminal F that isn't bonded to that Ga atom. The B–F bond forms before the path's start. Any barrier on the way into that adduct is unknown. Other bonds have also changed by the path's end. Another bond has changed by its saddle, so its barrier may be partly another reaction's. Once the gas had left, the ligand moved to another atom. Its starting surface may be metastable. Other bonds changed too, so its value isn't this step's."}, {"member": "2", "note": "F* + BCl₃ → Cl* + BFCl₂. B goes to a terminal F that isn't bonded to that Ga atom. The B–F bond is already made at the path's start, so its saddle is only a later part's, and an earlier one may lie higher. The path starts after a move of one of the surface's F, whose barrier is unknown. Other bonds have also changed by the path's end. The forms with several ligands are from one search alone. Its starting surface may be metastable. Its own record lists a doubt.", "r²SCAN+rVV10": 0.75, "HSE06-D3(BJ)": 0.74, "rev-vdW-DF2": 0.74, "RPBE": 1.34, "ωB97M-V": 0.72}], "agreement": {"margin": 0.03, "all methods but RPBE": {"on_each_member's_sign": {"agree": 2, "disagree": 0}, "on_each_pair's_order": {"agree": 1, "disagree": 0}}, "all methods": {"on_each_member's_sign": {"agree": 1, "disagree": 1}, "on_each_pair's_order": {"agree": 1, "disagree": 0}}, "HSE06-D3(BJ) against r²SCAN+rVV10": {"on_each_member's_sign": {"agree": 2, "disagree": 0}, "on_each_pair's_order": {"agree": 1, "disagree": 0}, "mean_difference": 0.07, "mean_absolute_difference_as_percent_of_the_mean_size": 9.2, "mean_absolute_difference_in_changes_between_members_as_percent_of_their_mean_size": 9.2}, "rev-vdW-DF2 against r²SCAN+rVV10": {"on_each_member's_sign": {"agree": 2, "disagree": 0}, "on_each_pair's_order": {"agree": 1, "disagree": 0}, "mean_difference": 0.13, "mean_absolute_difference_as_percent_of_the_mean_size": 16.1, "mean_absolute_difference_in_changes_between_members_as_percent_of_their_mean_size": 16.1}, "ωB97M-V against r²SCAN+rVV10": {"on_each_member's_sign": {"agree": 2, "disagree": 0}, "on_each_pair's_order": {"agree": 1, "disagree": 0}, "mean_difference": -0.02, "mean_absolute_difference_as_percent_of_the_mean_size": 2.3, "mean_absolute_difference_in_changes_between_members_as_percent_of_their_mean_size": 1.1}, "RPBE against r²SCAN+rVV10": {"on_each_member's_sign": {"agree": 1, "disagree": 1}, "on_each_pair's_order": {"agree": 1, "disagree": 0}, "mean_difference": 0.88, "mean_absolute_difference_as_percent_of_the_mean_size": 101.1, "mean_absolute_difference_in_changes_between_members_as_percent_of_their_mean_size": 33.3}}}, {"quantity": "the adsorption energy, in eV", "methods_and_checks": ["A model of a step in thermal atomic layer etching. Materials and reagents are varied systematically, so this pair needn't be a known or workable etch. A star marks what is bound to the surface. Each gas is the one written molecule, though some would condense or form dimers, as those of Al and Ga do strongly. Plane-wave PAW DFT on slabs in the DFT code, with no zero-point terms. A learned potential proposed the structures, r²SCAN+rVV10 converged them, and any other method is a single point on those. This sort missed our check against the temperatures at which chlorosilanes begin to exchange Cl for F on fluoride powders, which tests only an order. Over 14 cases, the path's highest point over the free reagent in r²SCAN+rVV10 put 16 of 22 like pairs (73%) in the measured order, where the mark was 75% and chance gives 50%. No other reagent or sort of surface was tested. Si(CH₃)₄, which doesn't react, lay above SiCl₄ on 5 of the 5 fluorides that have both values, where the mark was 5 of 6. No single step's measured barrier was found. RPBE has no dispersion term, so can put a state that dispersion binds, as it does a large adsorbed molecule, far too high. The methods' agreement is therefore also counted without it. A search with twice the effort and another seed led DFT to a highest saddle or a product over 0.1 eV lower in 8 of 28 repeated cases (by up to 1.19 eV), and to another sort of outcome in 3. On bare oxides alone, it found a lower one in 4 of 7. "], "members": [{"member": "0", "note": "F* + BCl₃ → Cl* + BFCl₂. The gas is bound as an adduct, by its B to the surface's F. Once the gas had left, the ligand moved to another atom. Its own record lists a doubt.", "r²SCAN+rVV10": -1.16, "HSE06-D3(BJ)": -1.03, "rev-vdW-DF2": -0.85, "RPBE": 0.14, "ωB97M-V": -1.13}, {"member": "1", "note": "F* + BCl₃ → Cl* + BFCl₂. The gas is bound as an adduct, by its B to the surface's F. Once the gas had left, the ligand moved to another atom. Its starting surface may be metastable. Its own record lists a doubt.", "r²SCAN+rVV10": -1.21, "HSE06-D3(BJ)": -1.08, "rev-vdW-DF2": -0.9, "RPBE": 0.09, "ωB97M-V": -1.18}, {"member": "2", "note": "F* + BCl₃ → Cl* + BFCl₂. The gas is bound as an adduct, by its B to the surface's F. The forms with several ligands are from one search alone. Its starting surface may be metastable. Its own record lists a doubt.", "r²SCAN+rVV10": -1.23, "HSE06-D3(BJ)": -1.11, "rev-vdW-DF2": -0.95, "RPBE": 0.08, "ωB97M-V": -1.21}], "agreement": {"margin": 0.03, "all methods but RPBE": {"on_each_member's_sign": {"agree": 3, "disagree": 0}, "on_each_pair's_order": {"agree": 2, "disagree": 0, "too_close_to_tell": 1}}, "all methods": {"on_each_member's_sign": {"agree": 0, "disagree": 3}, "on_each_pair's_order": {"agree": 2, "disagree": 0, "too_close_to_tell": 1}}, "HSE06-D3(BJ) against r²SCAN+rVV10": {"on_each_member's_sign": {"agree": 3, "disagree": 0}, "on_each_pair's_order": {"agree": 2, "disagree": 0, "too_close_to_tell": 1}, "mean_difference": 0.127, "mean_absolute_difference_as_percent_of_the_mean_size": 10.6, "mean_absolute_difference_in_changes_between_members_as_percent_of_their_mean_size": 14.3}, "rev-vdW-DF2 against r²SCAN+rVV10": {"on_each_member's_sign": {"agree": 3, "disagree": 0}, "on_each_pair's_order": {"agree": 2, "disagree": 0, "too_close_to_tell": 1}, "mean_difference": 0.3, "mean_absolute_difference_as_percent_of_the_mean_size": 25.0, "mean_absolute_difference_in_changes_between_members_as_percent_of_their_mean_size": 42.9}, "ωB97M-V against r²SCAN+rVV10": {"on_each_member's_sign": {"agree": 3, "disagree": 0}, "on_each_pair's_order": {"agree": 2, "disagree": 0, "too_close_to_tell": 1}, "mean_difference": 0.0267, "mean_absolute_difference_as_percent_of_the_mean_size": 2.2, "mean_absolute_difference_in_changes_between_members_as_percent_of_their_mean_size": 14.3}, "RPBE against r²SCAN+rVV10": {"on_each_member's_sign": {"agree": 0, "disagree": 3}, "on_each_pair's_order": {"agree": 2, "disagree": 0, "too_close_to_tell": 1}, "mean_difference": 1.3, "mean_absolute_difference_as_percent_of_the_mean_size": 108.6, "mean_absolute_difference_in_changes_between_members_as_percent_of_their_mean_size": 14.3}}}]}